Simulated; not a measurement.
{"formula": "Ca2ZnSb2", "space_group": "Pnma", "property": "spin–orbit splittings at the band edges", "method": {"name": "r²SCAN with spin–orbit coupling", "program": "dft", "known_error": "In our tests on 11 semiconductors with no atom heavier than tellurium, r²SCAN's split-off energies were typically 5% under the measured ones (in Carrier and Wei, arXiv:cond-mat/0403409), while its gaps are usually too narrow, and its spin splittings have had only one test against measurement (Sakano et al., arXiv:1205.3005)."}, "notes": ["The bands, and so the gap, were made self-consistent with spin–orbit coupling, with no atom moved.", "The crystal has an inversion, which with time reversal keeps every level twofold, so no band's spins are split.", "The remaining notes are on the crystal's structure and ground state.", "With spin–orbit coupling a gap in r²SCAN+rVV10 is usually too narrow, so it needn't be nearer the real one than the gap without."], "caution": "The crystal's structure or ground state is in some doubt; see the notes after the results.", "structure": {"cell": {"a": 7.188, "b": 4.522, "c": 17.019}, "sites": [["Ca", "4c", 0.019, 0.25, 0.232], ["Ca", "4c", 0.2275, 0.25, 0.4513], ["Zn", "4c", 0.1419, 0.25, 0.6582], ["Sb", "4c", 0.2605, 0.25, 0.8178], ["Sb", "4c", 0.2608, 0.25, 0.0813]], "relaxed_in": "r²SCAN+rVV10", "starting_structure": "a guess, made by putting other elements into another crystal's structure, and relaxing or resizing it with learned potentials"}, "values": {"r²SCAN_gap_without_the_coupling_eV": 0.38, "r²SCAN_gap_with_the_coupling_eV": 0.27, "valence_top_at": "Γ", "conduction_bottom_at": "Γ", "valence_spin_splitting_meV": 0, "valence_spin_splitting_coefficient_α_eV_Å": 0, "conduction_spin_splitting_meV": 0, "conduction_spin_splitting_coefficient_α_eV_Å": 0}, "ground_state": {"method": "r²SCAN+rVV10", "program": "dft", "energy_above_hull_meV_per_atom": 0, "magnetic_order": "none"}, "notes_on_the_results": {"notes": ["Without the coupling, the valence edge at Γ has three levels within 217 meV. With it, the second pair of levels there lies 136 meV lower than the first, and the third 587 meV lower. The closest fit to one threefold level has a split-off energy of 494 meV. That doesn't count as a value, since the coupling may have carried them past the other edge.", "Without the coupling, the conduction edge isn't a threefold level that lies clear of the other bands, so it gets no split-off energy.", "The remaining notes are on the crystal's structure and ground state.", "In r²SCAN+rVV10, a gap as narrow as this crystal's is often half the real one, or less."]}, "run_times": {"this_property": ["r²SCAN single point, 2 runs (20 atoms): 14 s (16 k-points) and 39 s (80 k-points) on 4 vCPUs (AMD EPYC).", "r²SCAN single point with band energies (20 atoms, 48 k-points, bands at 53 k-points): 18 s on 16 vCPUs (AMD EPYC).", "r²SCAN single point with band energies (20 atoms, 48 k-points, bands at 4 k-points): 27 s on 4 vCPUs (AMD EPYC).", "r²SCAN+SOC single point with band energies (20 atoms, 24 k-points, with a search for the band edges over many further k-points): 41 s on 16 vCPUs (AMD EPYC).", "Together these used 21 vCPU-minutes."]}}